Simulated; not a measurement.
{"formula": "Ba2AgSe3", "space_group": "Cmcm", "property": "optical response and colour of a metal", "method": {"name": "r²SCAN+rVV10", "program": "dft", "known_error": "In our tests on 21 metals, its reflectance near 633 nm missed the measured one by 4 percentage points in the median, but by 19 to 28 in copper, TiN and AuAl₂, and in an earlier test by 38 in VN."}, "notes": ["The spectrum is that of independent particles, without local fields or spin–orbit coupling. The free electrons' damping isn't calculated, but taken as 0.1 eV. The transitions between bands are smeared by 0.1 eV, and their lifetimes, which would smooth peaks and dips, are left out.", "A reflectance is a flat surface's at normal incidence, and the colour is that of its mirror reflection in daylight. They and ε are means over polarisations. The film is free-standing and has that mean ε, and the sunlight is AM1.5G. The sphere is far smaller than the wavelength, and a value for a range is a mean over photon energy.", "The lowest plasmon is taken as the first energy at which ε₁ rises through zero with an ε₂ under 2, or under 5 if that zero is sharp. The strongest peak of energy loss can lie far higher. Over 8 eV ε₁ often grazes zero, so the plasmon can be many eV wide, and another zero could have counted. Its energy hasn't been tested against measurement."], "structure": {"cell": {"a": 4.541, "b": 13.227, "c": 12.352}, "sites": [["Ag", "4c", 0, 0.4639, 0.25], ["Ba", "4a", 0, 0, 0], ["Ba", "4c", 0, 0.7456, 0.25], ["Se", "4c", 0, 0.0634, 0.25], ["Se", "8f", 0, 0.3386, 0.0824]], "relaxed_in": "r²SCAN+rVV10", "starting_structure": "a calculated one from the Alexandria database"}, "values": {"unscreened_plasma_energy_of_free_electrons_eV": 1.49, "least_unscreened_plasma_energy_over_polarisations_eV": 1.01, "polarisation_of_plasmon_and_onset": "along a", "lowest_plasmon_eV": 11.44, "interband_onset_eV": null, "reflectance_percent": {"450 nm": 18, "550 nm": 12, "633 nm": 8, "650 nm": 8}, "permittivity_at_633_nm": {"ε1": 3.0, "ε2": 0.7}, "interband_ε2": {"0.5 eV": 23, "0.75 eV": 16, "1 eV": 8.0, "1.25 eV": 1.6, "1.5 eV": 1.2, "2 eV": 0.57, "3 eV": 0.94, "5 eV": 5.7}, "colour_CIELAB": {"L*": 40, "a*": -2, "b*": -15, "C*": 15}, "sunlight_absorbed_by_an_opaque_piece_percent": 74, "daylight_through_a_10_nm_film_percent": 94, "width_of_hyperbolic_range_eV": 0.0, "absorption_of_a_small_sphere_in_water_um2_per_um3": {"400 to 700 nm": 2.0, "700 to 1350 nm": 16}, "mean_interband_ε2_from_800_to_2500_nm": 8.7}, "ground_state": {"method": "r²SCAN+rVV10", "program": "dft", "energy_above_hull_meV_per_atom": 119, "magnetic_order": "none"}, "notes_on_the_results": {"notes": ["The free electrons' plasma energy is 1.49 eV (2.1 along a, 1.1 along b and 1.0 along c). The plasmon is given for light polarised along a, where the crystal conducts best. That polarisation's ε₁ first rises through zero at 1.18 eV, but with an ε₂ of 2.9 that is too damped to count as a plasmon. With such a loss a zero counts only if its width is under a fifth of its energy, and this one's width is 0.58 eV. The lowest zero that is sharp, or has little loss, is the plasmon at 11.44 eV. By axis, the lowest plasmons are: none under 8 eV (a zero at 1.18 eV is too damped) along a, 1.47 eV (a zero at 0.16 eV is too damped) along b and 1.37 eV (a zero at 0.13 eV is too damped) along c.", "Up to 8 eV, the mean ε₂ of the transitions between bands has a local peak of 6.9 at 4.6 eV. For light polarised along a, the ε₂ of the transitions between bands is already over 1 at 0.3 eV, the lowest energy that is looked at, so no onset is given. But it falls under 1 higher up. Counting only energies below 5 eV, it stays there longest from 1.64 eV, and that stretch ends at 2.98 eV. A clear window, in which it stays under 1 just above the plasmon, is looked for only where the plasmon lies under 5 eV.", "At 633 nm, depending on the polarisation, it reflects 10% along a, 4% along b and 9% along c, a contrast of 6 points.", "Between 0.5 and 5 eV, a small sphere of it in water absorbs with its most prominent peak at 1.26 eV, where its cross-section for each volume is 52 μm² per μm³ and ε is −3.6 + 1.3i for the polarisation that absorbs most. The sphere's plasmon needs ε₁ near −3.5 and a small ε₂.", "From 0.3 eV, the lowest energy that is looked at, to 0.73 eV, ε₁ is negative for one polarisation and positive for another, and that is the widest of several such stretches. But to count as hyperbolic it has to be larger in size than ε₂ in both, and no such range is 0.05 eV wide. Within that stretch it comes nearest at 0.30 eV, where ε is −33 + 36i along a, 22 + 29i along b and 23 + 32i along c."]}, "run_times": {"this_property": ["r²SCAN+rVV10 single point with independent-particle optics (12 atoms, 180 k-points, 90-point k-mesh for the optics, 208 bands, k·p interpolation between the k-points): 64 s on 16 vCPUs (Intel Xeon)."]}}